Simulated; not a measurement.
{"formula": "TaSi2", "space_group": "P6_222", "property": "electron–phonon coupling and superconductivity", "method": {"name": "Harmonic phonons and their coupling to the electrons by linear response in r²SCAN, without spin–orbit coupling, and then the isotropic Eliashberg equations, with an assumed μ* of 0.13, the conventional value (arXiv:cond-mat/9604124), which we take at the phonons' root mean square energy", "program": "dft", "known_error": "In our tests on 39 superconductors it gave 0.3 to 5.5 times the measured transition temperature, and typically 1.3 times, on 20 its λ was typically 1.5 times the value inferred from experiment, and a few metals that hardly superconduct, or don't, got transitions of up to 12 K."}, "notes": ["The mesh of phonons stands for a supercell 13 Å wide. The electrons' smearing of 0.4 eV, with which the phonons were calculated, can hide a weak charge-density wave.", "Spin–orbit coupling is left out, which may matter with Ta.", "A transition temperature of zero means that none was found down to 0.1 K.", "Our own script gets the gap at 0 K, which is Δ and not 2Δ, from the isotropic transition by Mitrović's fit, the coherence length from that gap, and the penetration depth from λ and the plasma energy, as means over directions for a crystal without defects."], "caution": "Some of these results are doubtful; see the notes after them.", "structure": {"cell": {"a": 4.78, "c": 6.555}, "sites": [["Ta", "3c", 0.5, 0, 0], ["Si", "6i", 0.1583, 0.3166, 0]], "relaxed_in": "r²SCAN", "starting_structure": "a calculated one from the Materials Project"}, "values": {"electron_phonon_coupling_lambda": 0.38, "lambda_by_the_element_that_moves": {"Ta": 0.2, "Si": 0.18}, "three_lowest_branches_share_of_lambda_percent": 31, "most_strongly_coupled_share_of_the_zone_that_gives_half_of_lambda_percent": 40, "superconducting_temperature_K": 0.27, "superconducting_temperature_at_other_mu_star_K": {"0.10": 0.72, "0.16": 0}, "superconducting_temperature_anisotropic_K": 0.29, "superconducting_temperature_by_mcmillans_formula_K": 0.32, "superconducting_temperature_by_allen_and_dynes_formula_K": 0.32, "superconducting_gap_meV": 0.041, "london_penetration_depth_nm": 63, "coherence_length_nm": 1800, "sommerfeld_coefficient_with_phonon_enhancement_mJ_per_K2_per_mol_of_formula_units": 2.9, "states_of_both_spins_at_fermi_level_per_eV_per_atom": 0.3, "plasma_energy_eV": 3.7, "root_mean_square_fermi_speed_1e6_m_per_s": 0.5, "coupling_weighted_logarithmic_mean_phonon_energy_meV": 24, "coupling_weighted_root_mean_square_phonon_energy_meV": 29, "lambda_times_mean_square_phonon_energy_meV2": 320, "phonon_energy_below_which_half_of_lambda_lies_meV": 20, "highest_phonon_energy_meV": 52}, "measured": ["Measured: Sommerfeld coefficient 1.07 mJ/(K²·mol of atoms) (low-temperature specific heat).", "Measured: plasma energy 2.7 eV (optical).", "Measured: plasma energy 3.45 eV (optical).", "Measured: plasma energy 2.6 eV (Drude fit to optical constants).", "Measured: superconducting temperature 0.353 K.", "Measured: superconducting temperature 0.35 K (on a single crystal)."], "ground_state": {"method": "r²SCAN", "program": "dft", "energy_above_hull_meV_per_atom": 0, "magnetic_order": "none"}, "notes_on_the_results": {"notes": ["The anisotropic transition temperature is from equations that let the gap vary over the Fermi surface, and follow the density of states away from the Fermi level. At a quarter of that temperature, the middle 90% of the states at the Fermi level have gaps of 0.035 to 0.050 meV, a spread of 33% of their mean. With a transition under 1 K, that spread is unsure, and isn't among the values.", "With an eighth of the points on the mesh for the Fermi surface, λ comes out 4% higher, and the transition within 0.1 K. The full mesh's density of states is within 3% of the converged one. The phonons' own mesh wasn't refined. The phonons were calculated directly at only some of the wavevectors that would double the primitive cell, so an instability there could be missed. They are only interpolated at q = (0.5, 0, 0) and q = (0.5, 0, 0.5) in the reciprocal axes of the cell that is given."]}, "run_times": {"this_property": ["r²SCAN single point, 2 runs (9 atoms): 3 s (100 k-points) and 10 s (968 k-points) on 4 vCPUs (AMD EPYC).", "r²SCAN relaxation (9 atoms, 384 k-points, 3 steps): 16 s on 4 vCPUs (AMD EPYC).", "r²SCAN DFPT electron–phonon coupling with its ground state, Boltzmann resistivity and Eliashberg equations (9 atoms, 486 k-points, 18-point q-mesh, 9,216-point fine k- and q-mesh): 32 min on 60 vCPUs (Intel Xeon).", "Together these used 32 vCPU-hours."]}}